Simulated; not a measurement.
{"formula": "La3Pd8Ag", "space_group": "R3m", "property": "relaxed structure and formation energy", "method": {"name": "r²SCAN", "program": "dft", "known_error": "On alloys and other crystals with few anions or none in our tests, it missed measured formation enthalpies by 0.05 eV per atom and volumes by 1.5% on average. Its competing phases and elements may have used any of our builds. Put on one zero, their energies agreed within 0.13 meV per atom in nine of ten, but about one magnetic run in fifty ended in another state."}, "notes": ["A learned potential took the relaxation's first steps, and DFT finished it. No distortion of lower symmetry was looked for, except any that an order of spins or orbitals brings, so the crystal may be unstable against one.", "The hull is built from a list of measured and predicted phases of these elements, in the same method. Most of those were relaxed by a learned potential and then loosely by DFT, which in a few left the potential's cell as it was.", "In our tests the cohesive energies of 22 transition metals missed by 0.4 eV per atom on average, and a compound carries its elements' errors in proportion.", "The states at the Fermi level are averaged over about 0.1 eV.", "A label such as La1 counts that element's sites, in the structure's order.", "The formation energy is relative to double hcp La, fcc Pd (ferromagnetic in r²SCAN, unlike the real metal; the moments lower that metal by about 10 meV per Pd atom) and fcc Ag.", "Our list of phases has no other structure of this formula, so none was compared."], "structure": {"cell": {"a": 5.453, "c": 26.979}, "sites": [["La", "3a", 0, 0, 0], ["La", "3a", 0, 0, 0.1308], ["La", "3a", 0, 0, 0.5213], ["Pd", "3a", 0, 0, 0.3211], ["Pd", "3a", 0, 0, 0.8214], ["Pd", "9b", 0.1669, 0.8331, 0.4046], ["Pd", "9b", 0.1681, 0.8319, 0.9045], ["Ag", "3a", 0, 0, 0.6411]], "relaxed_in": "r²SCAN", "before_relaxation": {"source": "a calculated one from the Alexandria database", "space_group": "R3m", "cell": {"a": 5.494, "c": 27.134}, "sites": [["La", "3a", 0, 0, 0], ["La", "3a", 0, 0, 0.1308], ["La", "3a", 0, 0, 0.5206], ["Pd", "3a", 0, 0, 0.3208], ["Pd", "3a", 0, 0, 0.8211], ["Pd", "9b", 0.1669, 0.8331, 0.4044], ["Pd", "9b", 0.168, 0.832, 0.9041], ["Ag", "3a", 0, 0, 0.6401]]}}, "values": {"formation_energy_eV_per_atom": -0.742, "energy_above_hull_meV_per_atom": 21, "cohesive_energy_eV_per_atom": 4.7, "band_gap_eV": 0.0, "states_at_fermi_level_per_eV_per_atom": 0.33, "unenhanced_sommerfeld_coefficient_mJ_per_K2_per_mol_of_atoms": 0.78, "density_g_per_cm3": 9.87, "volume_Å3_per_atom": 19.3, "magnetic_order": "none", "dimensions_of_bonding": 3, "is_polar": true, "nearest_neighbours_Å": {"Pd–Pd": 2.7, "La–Pd": 3.03, "Pd–Ag": 3.05}, "neighbours": {"La1": "12 Pd (3 at 3.03, 3 at 3.17 and 6 at 3.34 Å), 3 Ag at 3.22 Å and 1 La at 3.53 Å", "La2": "12 Pd (6 at 3.16, 3 at 3.21 and 3 at 3.28 Å) and 4 La (3 at 3.51 and 1 at 3.53 Å)", "La3": "12 Pd (6 at 3.04, 3 at 3.27 and 3 at 3.52 Å), 1 Ag at 3.23 Å and 3 La at 3.51 Å", "Pd1": "6 Pd (3 at 2.73 and 3 at 2.75 Å), 3 La at 3.17 Å and 3 Ag at 3.17 Å [icosahedron]", "Pd2": "6 Pd at 2.75 Å and 6 La (3 at 3.21 and 3 at 3.27 Å) [icosahedron]", "Pd3": "6 Pd (2 at 2.72, 2 at 2.73 and 2 at 2.75 Å), 1 Ag at 3.05 Å and 5 La (2 at 3.16, 2 at 3.34 and 1 at 3.52 Å) [icosahedron]", "Pd4": "6 Pd (2 at 2.70, 1 at 2.73 and 3 at 2.75 Å), 4 La (1 at 3.03, 2 at 3.04 and 1 at 3.28 Å) and 2 Ag at 3.32 Å [icosahedron]", "Ag": "12 Pd (3 at 3.05, 3 at 3.17 and 6 at 3.32 Å) and 4 La (3 at 3.22 and 1 at 3.23 Å)"}, "lowest_mixture_of_other_formulas": [{"formula": "LaPd3", "space_group": "Pm-3m", "share_of_atoms": 0.833, "formation_energy_eV_per_atom": -0.82, "structure_is_from": "the Materials Project"}, {"formula": "LaPdAg", "space_group": "Pnma", "share_of_atoms": 0.125, "formation_energy_eV_per_atom": -0.636, "structure_is_by_analogy": true}, {"formula": "Ag", "share_of_atoms": 0.042}], "energy_above_that_mixture_meV_per_atom": 21}, "notes_on_the_results": {"notes": ["No lower state came from starting with parallel spins."]}, "run_times": {"relaxation_and_ground_state": ["The learned potential PET-MAD, first guess at the structure, which DFT may not use (12 atoms): 13 s on 4 vCPUs (AMD EPYC).", "r²SCAN single point, 5 runs (12 atoms): from 19 s (49 k-points, spin-polarised) to 38 s (196 k-points, spin-polarised, light settings) on 4 vCPUs (AMD EPYC), summing to 2.4 min.", "r²SCAN relaxation (12 atoms, 196 k-points, 5 steps): 18 s on 16 vCPUs (AMD EPYC).", "r²SCAN single point with band energies (12 atoms, 196 k-points, bands at 98 k-points): 16 s on 16 vCPUs (AMD EPYC).", "Together these used 19 vCPU-minutes."]}}